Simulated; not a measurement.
{"film": "NiAl", "face": "NiAl(110)", "precursor": "Ni(CO)4", "co_reactants": ["Al(CH3)2Cl", "H2"], "about": "A calculated cycle of thermal atomic layer deposition (ALD), in growth on one face of the film itself, so it says nothing of nucleation on another material. Its values are calculated, and use a measurement only where they say so. The precursor and the process may never have been tried, and volatility wasn't calculated. * marks an adsorbed species, (g) a gas and (s) a solid. Formulas show which atoms are joined, and no multiple bonds.", "caveat": "In rev-vdW-DF2's tests of this slab with Cl, CO and an adatom, a finer k-mesh than the energies' moved an energy of adsorption by up to 0.02 eV (1.2%), a wider cell (where the site was the same) by 0.01 eV (1.1%), and more held layers by 0.04 eV (2.9%), where the percentages are of those energies' mean size.", "series": ["Thermal ALD on NiAl(110) with Al(CH3)2Cl and then H2, in which the metal's precursor changes", "Thermal ALD on NiAl(110) from Ni(CO)4, in which the co-reactant changes", "Thermal ALD from Ni(CO)4 and Al(CH3)2Cl and then H2, in which the film or its face changes"], "conditions": "Ni(CO)4 at 10 Pa for 2 s, then Al(CH3)2Cl at 100 Pa for 10 s, then H2 at 100 Pa for 10 s, each followed by 5 s in vacuum. Single Al(CH3)2Cl units are in equilibrium with larger molecules, which are taken to land as such units with no barrier.", "method": {"slab": "The slab was cut from the crystal at rev-vdW-DF2's lattice (a = 2.881 Å), and is 6.2 Å thick, with its lowest 50% of atoms held and Al and Ni outermost. In rev-vdW-DF2 it had the lowest surface energy of 8 endings of 5 low-index faces that aren't polar, each in its smallest cell, at chemical potentials midway between those of the film's equilibria with its two neighbouring solids.", "dft": "Plane-wave PAW DFT in our DFT code. Each adsorbed fragment and each step was calculated alone on a slab about 11 to 14 Å wide. Learned potentials proposed poses and paths, and rev-vdW-DF2 gave the structures and the adsorbates' harmonic vibrations. r²SCAN+rVV10, optB88-vdW and RPBE are single points on those. optB88-vdW is close kin to rev-vdW-DF2, so their agreement shows little. RPBE has no dispersion, and can leave a molecule unbound on those structures, which acts as a false barrier to its landing, so its kinetics means little for bulky precursors.", "network": "The steps were listed by rule: the loss of each ligand, the scissions of small fragments, chosen transfers of H and of ligands, and the ways to volatile products. A step outside that list may be faster. A metal complex or silane that any of our cycles doses is taken only in the pose in which it lands, even where a step makes it on the face. Some have a form that is lower by 0.2 to about 2 eV, so such a step can be far too slow. No step here joins C* to C2*, which can matter. The co-reactant by itself runs on all this cycle's steps, which depend on the precursor's ligands, so its own deposit, and whether growth counts as self-limited, can differ greatly between cycles on one face.", "rates": "Harmonic transition-state theory, on the adsorbates' own modes less a saddle's lowest, with those under 50 cm⁻¹ raised to that, and ideal gases with their full entropy. There's no tunnelling, and equivalent paths count once. Diffusion and a molecule's landing in its adsorbed state are assumed to have no barrier. An atom joins or leaves a solid, with no barrier, as a bare adatom. On a flat face a lone one usually lies well above the solid, so the last ligand may leave more easily at a real step or island. A metal atom can also do so with one of the face's O, as at a kink, and in a further run with one halogen. Either can give etching, which may or may not be real. Where DFT's layers of a compound film's own elements, or of Al or Zn, gather into islands, atoms also pass straight between those and the solids, which can speed etching as well as growth, though a step's values are a lone adatom's. Other atoms first have to leave theirs.", "simulation": "Our own mean-field rate equations, with 15 sites a nm² and nothing fitted to measurements, ran from the clean face for up to 100 cycles. Residues can go on building up for thousands, so even a growth that isn't marked as still changing may later fall, or stop. By-products never return, one with a metal, Si or B but no C or H leaves no faster than its vapour pressure in that functional allows (where it isn't also a reactant, and the calculated solids and 100 Pa of O2 can make it up; RPBE's is often many powers of ten above the others', and can give false etching), and the face keeps its structure. In a cycle, residues stay on top and block the face, and a solid that their chemical potentials favour is only noted. The precursor was also run by itself, on the steps that all its cycles on this face share, and once more with its metal's carbides, nitrides, oxides and phosphides free to grow and one atomic layer of the film within reach. Any carbon of its own can also become graphite, with no barrier, in a third such run, and in no other. In those three its own O, and its N except on a nitride, are crowded as its other fragments are. No other solid has a surface of its own, so the model can miss the growth of an oxide that ends a real window. The cycles ended sooner only where they repeated exactly, or were very slow to integrate. Any others are marked as still changing if their deposit varied by over 5% plus 0.005 atoms a nm² in the last 30, unless they swing. A swing's mean can depend on the time steps. The metal and each calculated compound of the film's two elements can grow, with no barrier to nucleation or to mixing, though a bare metal atom reaches a compound only through its pure solid, and one atomic layer of the earlier film can react in each cycle, or in the whole of a reactant's run by itself. Many windows rest on that depth. Bare foreign adatoms that are under 1e-20 a site name no solid, unless the face also holds islands of them, or bare carbon chains.", "crowding": "A fragment's binding weakens as in DFT's layers of it, or of one with the same two or more atoms other than H, and steeply beyond the densest, which a small cell can make too sharp for a large ligand. Any other, and NH3, is raised by the layer's spreading pressure times its van der Waals footprint, and if it's volatile by at most its binding. Any attraction in DFT's layers is left out, unless single atoms gather into islands. A gas with a calculated vapour pressure counts as volatile above 1e-4 Pa, a sharp switch that can itself start or stop the growth. Only this cycle's own layers lend their curves, so another cycle on this face may crowd the same fragment differently. A molecule that may lie on top of the layer takes almost no room, so one that evaporates slowly can pile up past a layer. A metal complex's saddle is raised as its reactants are, and any other by the mean of its two sides. There are no hydrogen bonds between unlike species, so NH3 and H2O are hindered too much. In 5678 of our rev-vdW-DF2 calculations of a fragment or a saddle in a layer of another, made after this rule was chosen, the mean rise was 0.52 eV, and 0.80 eV by this rule, whose mean error was 0.50 eV (77% of the rises' mean size). 40% of those layers were of O, CO, Cl or F, and 75% on pure metals. A full layer can jam, since a step's products need their whole size in it, which can give a false lack of growth. Growth can be very sensitive to those sizes: making one residue 7% smaller cut one cycle's a hundredfold, and giving fragments that differ only in H their own sizes, in place of one, moved some onsets by over 200 K, in several functionals alike. The model also assumes that H crowds only H, that bare metal atoms crowd only each other, that a co-reactant's own O, N, halogen, Si, B, Al or Zn species crowd only each other (but for O beside a halide or oxide precursor), and that all the rest crowd each other. In DFT's layers those groups do crowd each other. The assumption stands in for a real layer's defects and for reactions on top of it, so the groups' amounts can add up to more than a real face holds. One further run has a single group."}, "checks_against_measurements": ["This model missed our pass mark against published processes (70% of each outcome right, and temperatures within 50 K, better than guessing their median and 75% in order). So did an earlier version, whose cases guided its changes. It ran at its own doses, on flat faces, and is fitted to no case, but wasn't built blind to any. Growth counted, self-limited or not, at any temperature that the paper tried, unless one foreign solid stayed favoured. The figures are rev-vdW-DF2's. Its new cases are too few for a pass. Of 6 processes that grew the metal, it grew it in 3, but all of those are just old cases with one more dose. In 6 that grew an oxide or a nitride, it grew no metal, but nothing else either. For 7 precursors, its temperatures of decomposition were a mean 219 K from the published ones (42% of the absolute temperature; +162 K with its sign), or 120 K (23%; +40 K) if their carbon can become graphite, against 85 K for guessing their median. Many of the published ones are only upper bounds, and one is disputed. On the old cases, which are no test of the changes, it grew the metal in 19 of the 24 that did (RPBE in 4, and rev-vdW-DF2 in 2 if every adsorbate crowds every other), and wrongly in 3 of the 11 that didn't. It was off by 78 K (16%; +58 K) in 18 lowest reported temperatures of growth, against 47 K for guessing, and by 267 K (50%; +255 K) in 8 of decomposition, or 126 K (24%; +37 K) with graphite, against 86 K. Temperatures outside 50 to 650 °C count as those ends, and without graphite 9 of the 15 precursors didn't decompose below 650 °C. Most of the processes that grew the metal burn the ligands of Ru, Rh or Ir, and none confirms the model's growth from a chloride, or of a silicide or an aluminide.", "Against the tabulated enthalpies of 26 whole reactions of 12 precursors (halides, carbonyls and RuO₄), for each molecule of precursor, the mean absolute error was 1.57 eV (47% of the mean size) in rev-vdW-DF2, 1.59 (47%) in r²SCAN+rVV10, 1.94 (57%) in optB88-vdW and 1.76 (52%) in RPBE. Every one was too far uphill in every method, so the methods' spread doesn't show this error. VASP repeated three of them in all but RPBE, and was a further 0.05 to 0.36 eV uphill (2% to 13% of the error). In rev-vdW-DF2, 93 differences between them of over 0.3 eV (5.1 on average) were 15% off, and 95% had the right sign. So rev-vdW-DF2 missed our pass mark (0.5 eV and 15%). For 3 that burn two precursors' ligands, the mean absolute error was 5.53 eV (8.9% of the mean size) in rev-vdW-DF2, 4.46 (7.1%) in r²SCAN+rVV10, 5.67 (9.1%) in optB88-vdW and 4.88 (7.8%) in RPBE. So rev-vdW-DF2 missed our pass mark (the same).", "Against 15 barriers of small molecules on Ru, Rh, Ir and NiAl, derived from measurements (three are those of functionals that match molecular beams, one of them RPBE), the mean absolute error was 0.41 eV (46% of the mean size) in rev-vdW-DF2, 0.50 (55%) in r²SCAN+rVV10, 0.35 (39%) in optB88-vdW and 0.16 (18%) in RPBE. On average rev-vdW-DF2 put the 7 from the gas 0.56 eV (77%) too low, the 5 splittings on the surface 0.29 eV (31%) too low and the 3 recombinations 0.28 eV (22%) too high. In rev-vdW-DF2, 29 differences between them of over 0.2 eV (0.87 on average) were 58% off, and 86% had the right sign. So rev-vdW-DF2 missed our pass mark (0.2 eV and 25%, with differences under 50% off and 85% right in sign). RPBE met it. Trends between faces are barely tested. No measured case had a halogen, a precursor or a large ligand, or was on Mo or a silicide.", "Against 9 binding energies of H, O and small molecules on Ru, Rh and Ir, derived from measurements, the mean absolute error was 0.33 eV (29% of the mean size) in rev-vdW-DF2, 0.49 (43%) in r²SCAN+rVV10, 0.33 (29%) in optB88-vdW and 0.29 (25%) in RPBE. In rev-vdW-DF2, all of them were too strong. RPBE's error is mostly that of NH₃ and two alkanes, which it binds too weakly or not at all. In rev-vdW-DF2, 7 differences between them of over 0.2 eV (0.61 on average) were 25% off, and 100% had the right sign. So rev-vdW-DF2 missed our pass mark (0.2 eV and 25%, with differences under 50% off and 85% right in sign). Trends between faces are barely tested. No measured case had a halogen, a precursor or a large ligand, or was on Mo or a compound."], "this_network": {"fragments": 61, "steps": {"with a saddle": 86, "with no saddle on their lowest proposed path": 4, "dropped, since a fragment of theirs falls apart by itself": 2}, "layers": 15}, "how_steps_are_given": "Each functional's list is the reaction energy and the barrier (electronic, in eV), and log10 of the rate constant per second at 200, 300 and 400 °C. All are for the bare face, and count from reactants that lie apart, so crowding changes them. A rate is the constant times each reactant's coverage, and a landing's is for one site at its dose's pressure. The bonds and the prefactor are rev-vdW-DF2's, and the prefactor goes with the electronic barrier at 300 °C. The lists of fastest steps rank only scissions, chosen transfers and desorption, and not additions or most other reverse steps, which may be faster.", "cycle": {"simulation": "rev-vdW-DF2's at 50 °C", "outcome": "unlimited growth, off the film's composition, with solid C favoured", "its last cycle's balance for each Ni atom, to two figures, without traces but with side reactions, which an endless supply of gas can make huge": "Ni(CO)4(g) + 220 [Al(CH3)2Cl]2(g) + 460 Al(CH3)2Cl(g) → Ni(s) + 450 Al(CH3)3(g) + 450 Al(CH3)Cl2(g) + 4 CO(g)", "route": "One closed route along that cycle's net flows, for one unit of Ni. Others run beside it, so its net reaction needn't be the balance. On balance this route takes up no Al(CH3)2Cl and H2.", "net": {"reaction": "Ni(CO)4(g) → Ni(s) + 4 CO(g)", "electronic energy, and free energy at 200, 300 and 400 °C with each gas at 1 bar, in eV": {"rev-vdW-DF2": [2.85, 0.69, 0.28, -0.12], "r²SCAN+rVV10": [2.96, 0.81, 0.4, 0.0], "optB88-vdW": [2.76, 0.6, 0.19, -0.21], "RPBE": [2.65, 0.5, 0.09, -0.31]}, "agreement": "The functionals agree on the sign at 300 °C, where they differ by up to 0.31 eV, or 129% of its mean size.", "by_other_methods": {"about": "Enthalpy at 298 K, partly from measurement. The gases and the solid's free atoms are in each method, in Gaussians, with rev-vdW-DF2's vibrations. The atoms condense by their elements' measured enthalpies of sublimation (CRC Handbook, 2000), and a compound forms from its elements in rev-vdW-DF2. It has no spin–orbit coupling, whose lowering of a heavy atom would put deposition further downhill. No rate or simulation uses it. Against the tabulated enthalpies of 12 reductions of gaseous halides and oxides by H₂, the mean absolute error was 0.46 eV (20% of the mean size) in ωB97M-V, 0.55 (23%) in ωB97M(2) and 0.35 (15%) in CCSD(T). So ωB97M-V missed our pass mark (0.5 eV and 15%). On the 26 reactions by which the slabs' methods were checked, the mean absolute error was 0.72 eV (21% of the mean size) in ωB97M-V, 0.85 (25%) in ωB97M(2) and 0.32 (9.4%) in CCSD(T). On the 3 that burn ligands, the mean absolute error was 1.68 eV (2.7% of the mean size) in ωB97M-V, 1.68 (2.7%) in ωB97M(2) and 0.32 (2.1%) in CCSD(T) (on the 1 that gave a value). No scored case had Rh or Ir. The double hybrid ωB97M(2) can break down on Ni and Co complexes: it gives 4.0 eV for Ni(CO)4 → Ni + 4 CO, over twice CCSD(T)'s 1.9. No scored case had Co.", "enthalpy_at_25_°C_eV": {"CCSD(T)": 1.86, "ωB97M-V": 0.74, "ωB97M(2)": 4.01}}}, "doses": [{"dose": "Ni(CO)4", "sum": "Ni(CO)4(g) → Ni(s) + 4 CO(g)", "steps": [{"step": "Ni(CO)4(g) → Ni(CO)4*", "rev-vdW-DF2": [-1.73, 0.0, 3.8, 3.7, 3.7], "r²SCAN+rVV10": [-2.12, 0.0, 3.8, 3.7, 3.7], "optB88-vdW": [-1.66, 0.0, 3.8, 3.7, 3.7], "RPBE": [-0.4, 0.0, 3.2, 2.7, 2.3]}, {"step": "Ni(CO)4* → Ni(CO)3* + CO*", "note": "Its lowest proposed path had no saddle. Any further barrier is the height of a pose on that path over the lowest one.", "rev-vdW-DF2": [-0.43, 0.0, 13.0, 13.1, 13.1], "r²SCAN+rVV10": [-0.44, 0.0, 13.0, 13.1, 13.1], "optB88-vdW": [-0.4, 0.0, 13.0, 13.1, 13.1], "RPBE": [-0.5, 0.0, 13.0, 13.1, 13.1], "log10_prefactor": 13.1}, {"step": "Ni(CO)3* → Ni(CO)2* + CO*", "rev-vdW-DF2": [-0.02, 0.28, 9.8, 10.3, 10.7], "r²SCAN+rVV10": [0.02, 0.28, 9.7, 10.2, 10.6], "optB88-vdW": [-0.04, 0.28, 9.8, 10.3, 10.6], "RPBE": [-0.12, 0.29, 9.7, 10.2, 10.6], "bonds_at_the_saddle": "Ni–C 2.75 Å", "log10_prefactor": 12.7}, {"step": "Ni(CO)2* → Ni(CO)* + CO*", "rev-vdW-DF2": [0.39, 0.53, 7.2, 8.2, 8.9], "r²SCAN+rVV10": [0.39, 0.55, 7.0, 8.0, 8.8], "optB88-vdW": [0.38, 0.51, 7.5, 8.4, 9.1], "RPBE": [0.28, 0.47, 7.9, 8.8, 9.4], "bonds_at_the_saddle": "Ni–C 2.50 Å", "log10_prefactor": 12.9}, {"step": "Ni(CO)* → Ni* + CO*", "rev-vdW-DF2": [0.45, 0.68, 5.1, 6.3, 7.2], "r²SCAN+rVV10": [0.44, 0.65, 5.4, 6.6, 7.4], "optB88-vdW": [0.48, 0.73, 4.5, 5.9, 6.8], "RPBE": [0.55, 0.85, 3.2, 4.8, 5.9], "bonds_at_the_saddle": "Ni–C 2.75 Å", "log10_prefactor": 12.3}, {"step": "CO* → CO(g)", "times": "4", "rev-vdW-DF2": [1.29, 1.29, 2.7, 4.9, 6.4], "r²SCAN+rVV10": [1.47, 1.47, 0.7, 3.3, 5.0], "optB88-vdW": [1.23, 1.23, 3.2, 5.3, 6.8], "RPBE": [0.92, 0.92, 6.5, 8.0, 9.1], "log10_prefactor": 16.2}, {"step": "Ni* → Ni(s)", "reaction_energy_eV": {"rev-vdW-DF2": -0.96, "r²SCAN+rVV10": -1.2, "optB88-vdW": -0.92, "RPBE": -0.87}}]}]}, "competing_reactions": {"fastest_steps_of_each_reactant_and_ligand": {"Ni(CO)4*": [{"step": "Ni(CO)4* → Ni(CO)3* + CO*", "values": "as above"}, {"step": "Ni(CO)4* → Ni(CO)4(g)", "rev-vdW-DF2": [1.73, 1.73, -0.6, 2.5, 4.6], "r²SCAN+rVV10": [2.12, 2.12, -4.8, -1.0, 1.6], "optB88-vdW": [1.66, 1.66, 0.1, 3.0, 5.1], "RPBE": [0.4, 0.4, 13.0, 13.1, 13.1], "log10_prefactor": 17.7}], "Al(CH3)2Cl*": [{"step": "Al(CH3)2Cl* → Al(CH3)2* + Cl*", "rev-vdW-DF2": [0.18, 0.21, 10.9, 11.3, 11.5], "r²SCAN+rVV10": [0.05, 0.13, 11.8, 12.0, 12.1], "optB88-vdW": [0.27, 0.27, 10.3, 10.8, 11.1], "RPBE": [0.25, 0.31, 9.8, 10.4, 10.8], "bonds_at_the_saddle": "Al–Cl 3.52 Å", "log10_prefactor": 13.1}, {"step": "Al(CH3)2Cl* → Al(CH3)Cl* + CH3*", "rev-vdW-DF2": [0.03, 0.27, 9.7, 10.2, 10.6], "r²SCAN+rVV10": [-0.17, 0.26, 9.8, 10.3, 10.6], "optB88-vdW": [0.18, 0.29, 9.5, 10.0, 10.4], "RPBE": [0.16, 0.32, 9.2, 9.8, 10.2], "bonds_at_the_saddle": "Al–C 2.88 Å", "log10_prefactor": 12.6}, {"step": "Al(CH3)2Cl* → Al(CH3)2Cl(g)", "rev-vdW-DF2": [1.16, 1.16, 5.7, 7.7, 9.0], "r²SCAN+rVV10": [1.28, 1.28, 4.4, 6.6, 8.1], "optB88-vdW": [1.21, 1.21, 5.1, 7.2, 8.6], "RPBE": [0.26, 0.26, 13.0, 13.1, 13.1], "log10_prefactor": 17.9}], "H2*": [{"step": "H2* → H2(g)", "rev-vdW-DF2": [0.04, 0.04, 11.8, 11.7, 11.6], "r²SCAN+rVV10": [0.04, 0.04, 11.8, 11.7, 11.6], "optB88-vdW": [0.05, 0.05, 11.6, 11.6, 11.5], "RPBE": [-0.01, 0.0, 12.3, 12.1, 11.9], "log10_prefactor": 12.0}, {"step": "H2* → 2 H*", "note": "Its top is the highest of several saddles.", "rev-vdW-DF2": [-0.57, 0.21, 8.8, 9.0, 9.2], "r²SCAN+rVV10": [-0.86, 0.01, 10.9, 10.8, 10.7], "optB88-vdW": [-0.44, 0.33, 7.5, 8.0, 8.3], "RPBE": [-0.36, 0.38, 6.9, 7.5, 7.9], "bonds_at_the_saddle": "H–H 1.26 Å", "log10_prefactor": 10.9}], "CO*": [{"step": "CO* → CO(g)", "values": "as above"}, {"step": "CO* → C* + O*", "rev-vdW-DF2": [-0.24, 1.56, -4.3, -1.5, 0.4], "r²SCAN+rVV10": [-0.36, 1.58, -4.5, -1.7, 0.3], "optB88-vdW": [-0.36, 1.53, -4.0, -1.3, 0.7], "RPBE": [0.26, 2.04, -9.4, -5.7, -3.1], "bonds_at_the_saddle": "C–O 1.81 Å", "log10_prefactor": 12.2}], "CH3*": [{"step": "CH3* → CH2* + H*", "rev-vdW-DF2": [0.4, 0.87, 5.1, 6.5, 7.5], "r²SCAN+rVV10": [0.36, 0.89, 5.0, 6.4, 7.5], "optB88-vdW": [0.43, 0.92, 4.6, 6.1, 7.2], "RPBE": [0.53, 0.96, 4.2, 5.8, 6.9], "bonds_at_the_saddle": "C–H 1.88 Å", "log10_prefactor": 14.2}, {"step": "CH3* → CH3(g)", "rev-vdW-DF2": [1.69, 1.69, -0.5, 2.4, 4.4], "r²SCAN+rVV10": [1.69, 1.69, -0.6, 2.4, 4.4], "optB88-vdW": [1.59, 1.59, 0.5, 3.3, 5.2], "RPBE": [1.12, 1.12, 5.5, 7.4, 8.7], "log10_prefactor": 17.2}]}, "the_precursor_alone": {"about": "One dose and purge of the precursor on the clean face at 400 °C, in rev-vdW-DF2's simulation.", "gases_given_off_less_taken_up_per_nm2": {"CO(g)": 620000, "Ni(CO)4(g)": -160000, "CO2(g)": 0.017}, "left_on_each_nm2": {"Ni*": 1.7, "O*": 0.59, "C2*": 0.23, "C*": 0.16}, "one_of_its_routes": "Ni(CO)4(g) → Ni(s) + 4 CO(g)", "steps": [{"step": "Ni(CO)4(g) → Ni(CO)4*", "values": "as above"}, {"step": "Ni(CO)4* → Ni(CO)3* + CO*", "values": "as above"}, {"step": "Ni(CO)3* → Ni(CO)2* + CO*", "values": "as above"}, {"step": "Ni(CO)2* → Ni(CO)* + CO*", "values": "as above"}, {"step": "Ni(CO)* → Ni* + CO*", "values": "as above"}, {"step": "CO* → CO(g)", "times": "4", "values": "as above"}, {"step": "Ni* → Ni(s)", "values": "as above"}]}, "by_thermodynamics": {"about": "Each reactant's most favourable overall reaction by itself or with the film, whatever its rate, among the calculated solids and this network's gases, by rev-vdW-DF2's free energy at 300 °C.", "Ni(CO)4": {"reaction": "49/6 NiAl(s) + Ni(CO)4(g) → 11/6 Ni5Al3(s) + 4/3 Al2O3(s) + 4 C(s)", "electronic energy, and free energy at 200, 300 and 400 °C with each gas at 1 bar, in eV": {"rev-vdW-DF2": [-13.51, -11.48, -11.09, -10.68], "r²SCAN+rVV10": [-14.37, -12.34, -11.94, -11.54], "optB88-vdW": [-14.27, -12.24, -11.84, -11.44], "RPBE": [-9.69, -7.66, -7.27, -6.86]}, "agreement": "The functionals agree on the sign at 300 °C, where they differ by up to 4.67 eV, or 44% of its mean size."}, "Al(CH3)2Cl": {"reaction": "4/3 NiAl(s) + Al(CH3)2Cl(g) → 2/3 Ni2Al3(s) + 1/3 AlCl3(s) + 1/2 C(s) + 3/2 CH4(g)", "electronic energy, and free energy at 200, 300 and 400 °C with each gas at 1 bar, in eV": {"rev-vdW-DF2": [-1.4, -1.21, -1.17, -1.13], "r²SCAN+rVV10": [-1.47, -1.28, -1.24, -1.2], "optB88-vdW": [-1.41, -1.22, -1.18, -1.15], "RPBE": [-0.9, -0.7, -0.67, -0.63]}, "agreement": "The functionals agree on the sign at 300 °C, where they differ by up to 0.57 eV, or 54% of its mean size."}, "H2": "none"}, "decomposition_in_the_gas": {"method": "Single points in Gaussian bases in our DFT code, on PBE0-D3(BJ) structures, for the single steps that a search with the learned potential OrbMol-v2 found likeliest. Saddles have transition-state theory's rates, and bonds that break without one a ceiling, from rejoining at every collision. The rates are for 10 Pa of the vapour in 100 Pa of N2, and are forward ones alone, so less is lost where the products rejoin. Surfaces, chains and routes of several steps aren't counted, and can be far faster. Against 5 measured rates of silanes' and aluminium alkyls' eliminations at high pressure, the rates were off by a mean factor of 18.1 in ωB97M-V, 19.8 in PBE0-D3(BJ) and 86.0 in r²SCAN-D4. As free-energy barriers, in ωB97M-V, 8 differences between them of over 0.2 eV (0.68 on average) were 29% off, and 100% had the right sign. So ωB97M-V missed our pass mark (tenfold, with differences under 50% off and 85% right in sign). No transition metal's rate was checked, nor the slowing at low pressure. These rates aren't in the simulation.", "Ni(CO)4": {"fastest_at_400_°C": "Ni(CO)4 → Ni(CO)3 + CO", "doubts": ["Some of these results are doubtful; see the notes after them."], "log10 of a ceiling on the calculated channels' forward rate per second at 200, 300 and 400 °C": {"ωB97M-V": [4.4, 5.4, 6.0], "PBE0-D3(BJ)": [3.4, 4.7, 5.5], "r²SCAN-D4": [1.8, 3.6, 4.7], "ωB97M(2)": [0.3, 2.5, 3.9], "CCSD(T)": [2.6, 4.2, 5.1]}, "notes_on_the_results": {"doubts": ["ωB97M-V's energy of Ni(CO)4 → Ni(CO)3 + CO is 29 kJ/mol below CCSD(T)'s 131 (both electronic), so the main value is unsure."]}}, "Al(CH3)2Cl": {"fastest_at_400_°C": "Al(CH3)2Cl → Al(CH3)Cl + CH3", "doubts": ["Some of these results are doubtful; see the notes after them."], "log10 of a ceiling on the calculated channels' forward rate per second at 200, 300 and 400 °C": {"ωB97M-V": [-21.8, -14.8, -9.9], "PBE0-D3(BJ)": [-19.4, -12.7, -8.2], "r²SCAN-D4": [-18.0, -11.5, -7.2], "ωB97M(2)": [-21.3, -14.4, -9.6], "CCSD(T)": [-20.6, -13.8, -9.1]}, "notes_on_the_results": {"doubts": ["The splitting of Al2(CH3)4Cl2 isn't counted as decomposition. In ωB97M-V, 0.942% of the formula units in 10 Pa are single Al(CH3)2Cl at 100 °C, and 100% at 400 °C. The total lacks their reactions with each other, and the oligomers' own channels."]}}, "H2": {"fastest_at_400_°C": "H2 → 2 H", "log10 of a ceiling on the calculated channels' forward rate per second at 200, 300 and 400 °C": {"ωB97M-V": [-39.8, -31.6, -25.8], "PBE0-D3(BJ)": [-38.0, -30.1, -24.5], "r²SCAN-D4": [-39.4, -31.3, -25.6], "ωB97M(2)": [-39.8, -31.6, -25.8], "CCSD(T)": [-40.2, -31.9, -26.1]}}}}, "simulated_growth": {"about": "Simulated every 25 °C. Growth is the metal's atoms a nm² in the last cycle, and counts from 0.15. It's unlimited, as in chemical vapour deposition, if it's over 30 or if a dose of the precursor by itself still deposits over a quarter as much after 200 to 1,900 s of it, on the shared steps, which lack any traps or routes that this cycle's add. That deposit may then still be changing, by tenfold or more. What one reactant deposits otherwise is named at about that share, and etching is a net loss of the metal. Such rates assume an endless supply of gas. Self-limited growth needn't be saturated, since the cycle may clear the residues that stop a reactant by itself. A window is where growth is self-limited, the metal's share of the deposit is within 9 at.% of the film's, the precursor doesn't go on depositing with its residues, and no foreign solid is named. One is named only if it's favoured at the end of every dose (in unlimited growth, of the precursor's), among the elements and the incomplete set of compounds, nearly all binary, that were calculated. The face also has to hold over one atom a nm² of each of its foreign elements, even if only in whole ligands, so a solid may be favoured within a window too. Of several, the one that gains most for each of its atoms is named, though another may be more stable. All four functionals put every checked deposition from a halide, a carbonyl or RuO4 too far uphill, by about half of its enthalpy's mean size, so a lack of growth, or etching, may be false even where they agree.", "doubt": "Any metal from the precursor by itself grows at this compound face's rates, though it would soon cover the face, so such growth may be false. The precursor's carbon has no sink in the model's main runs, so any that stays shuts the face, and limits the growth by assumption. A lack of deposition by the precursor alone, or a window's upper end, is therefore no sign that it's stable. In the other limit, if its carbon can also become graphite with no barrier, which may be too easy, the precursor alone first goes on depositing at 50 °C in rev-vdW-DF2. Only bare C atoms and chains become graphite, so any other fragments can jam the face, and delay that by over 100 K.", "rev-vdW-DF2": {"outcomes": {"50 to 325 °C": "unlimited growth, off the film's composition, with solid C favoured", "350 to 500 °C": "unlimited growth, off the film's composition, with solid Al2O3 favoured", "525 to 650 °C": "unlimited growth, off the film's composition, with solid C favoured"}, "°C": [100, 150, 200, 250, 300, 350, 400], "Ni in a cycle": [15, 400, 4400, 54000, 170000, 160000, 160000], "Al in a cycle": [0.016, 0.54, 3.0, 42, 340, 1400, 4800], "Ni from the precursor alone, with no sink for its carbon": [14, 410, 6800, 63000, 170000, 160000, 160000], "Ni from the precursor alone, if its residues can form solids, and its carbon graphite, with no barrier": [14, 410, 6800, 63000, 170000, 160000, 160000], "C left in broken ligands by its first dose": [0, 0, 0, 0, 0, 0.34, 0.61]}, "r²SCAN+rVV10": {"outcomes": {"50 °C": "no growth of NiAl, with solid C favoured", "75 to 375 °C": "unlimited growth, off the film's composition, with solid C favoured", "400 to 475 °C": "unlimited growth, off the film's composition, with solid Al2O3 favoured", "500 to 650 °C": "unlimited growth, off the film's composition, with solid C favoured"}, "°C": [100, 150, 200, 250, 300, 350, 400], "Ni in a cycle": [4.0, 72, 1300, 15000, 100000, 160000, 160000], "Al in a cycle": [0, 0.25, 4.0, 8.9, 14, 76, 520], "Ni from the precursor alone, with no sink for its carbon": [2.5, 72, 1400, 15000, 100000, 160000, 160000], "Ni from the precursor alone, if its residues can form solids, and its carbon graphite, with no barrier": [2.5, 72, 1400, 15000, 100000, 160000, 160000], "atoms from Al(CH3)2Cl alone, in one dose after a long exposure of the clean face": [0, 0, 0.0064, 0.014, 0.09, 1.2, 9.1], "still_changing_in_the_last_cycle": "75 °C", "C left in broken ligands by its first dose": [0, 0, 0, 0, 0, 0.044, 1.4], "at_50_°C_where_the_cycles_give_no_growth": {"left_on_each_nm2": {"Ni(CO)2*": 2.7, "Al(CH3)Cl*": 2.1, "Cl*": 2.0, "H*": 1.1}, "most_limiting_step": "CO* → CO(g), in the dose and purge of Ni(CO)4. Its barrier on the bare face is 1.47 eV. Made ten times faster both ways, it raises the growth a few cycles later from 0.041 to 0.19, the most of 10 tried that pile up no residue. Over the last 20 of 200 more cycles the mean growth is 0.17 with that haste, and 0.041 without."}}, "optB88-vdW": {"outcomes": {"50 to 325 °C": "unlimited growth, off the film's composition, with solid C favoured", "350 to 575 °C": "unlimited growth, off the film's composition, with solid Al2O3 favoured", "600 to 650 °C": "unlimited growth, off the film's composition, with solid C favoured"}, "°C": [100, 150, 200, 250, 300, 350, 400], "Ni in a cycle": [19, 520, 3500, 44000, 170000, 160000, 160000], "Al in a cycle": [0.052, 0.36, 1.8, 14, 110, 450, 1200], "Ni from the precursor alone, with no sink for its carbon": [18, 520, 8400, 74000, 170000, 160000, 160000], "Ni from the precursor alone, if its residues can form solids, and its carbon graphite, with no barrier": [18, 520, 8400, 74000, 170000, 160000, 160000], "C left in broken ligands by its first dose": [0, 0, 0, 0, 0, 0.24, 0.41]}, "RPBE": {"outcomes": {"50 to 375 °C": "unlimited growth, off the film's composition, with solid C favoured", "400 to 650 °C": "unlimited growth, off the film's composition"}, "°C": [100, 150, 200, 250, 300, 350, 400], "Ni in a cycle": [52, 880, 4600, 8100, 6400, 4200, 3000], "Al in a cycle": [0, 0, 0.0092, 0.22, 1.7, 8.3, 36], "Ni from the precursor alone, with no sink for its carbon": [52, 890, 4600, 8100, 6400, 4200, 3000], "Ni from the precursor alone, if its residues can form solids, and its carbon graphite, with no barrier": [52, 890, 4600, 8100, 6400, 4200, 3000], "C left in broken ligands by its first dose": [0, 0, 0, 0, 0, 0, 0]}, "rev-vdW-DF2, if every adsorbate crowds every other": {"50 to 325 °C": "unlimited growth, off the film's composition, with solid C favoured", "350 to 525 °C": "unlimited growth, off the film's composition, with solid Al2O3 favoured", "550 to 625 °C": "unlimited growth, off the film's composition, with solid C favoured", "650 °C": "unlimited growth, off the film's composition"}, "rev-vdW-DF2, if a metal atom can join or leave the film with one halogen, as at a kink": {"50 to 325 °C": "unlimited growth, off the film's composition, with solid C favoured", "350 to 500 °C": "unlimited growth, off the film's composition, with solid Al2O3 favoured", "525 to 650 °C": "unlimited growth, off the film's composition, with solid C favoured"}}, "one_simulated_cycle": {"about": "Cycle 100 of rev-vdW-DF2's simulation at 50 °C, on each nm². Only the largest amounts are given.", "doses": [{"dose": "Ni(CO)4", "gases_given_off_less_taken_up": {"CO(g)": 1.2, "Ni(CO)4(g)": -0.32, "H2(g)": 0.018, "Al(CH3)2Cl(g)": 0.013, "C2H2(g)": 0.0069}, "left_after_its_purge": {"Ni(CO)2*": 3.9, "Al(CH3)Cl*": 3.0, "Al(CH3)Cl2*": 0.52, "Al(CH3)*": 0.22, "AlCl2*": 0.082, "Ni*": 0.077}, "change_in_solids": {"Ni(s)": 0.14}}, {"dose": "Al(CH3)2Cl", "gases_given_off_less_taken_up": {"Al(CH3)2Cl(g)": -140, "Al(CH3)Cl2(g)": 140, "Al(CH3)3(g)": 140, "[Al(CH3)2Cl]2(g)": -70, "CO(g)": 0.053, "H2(g)": 0.044}, "left_after_its_purge": {"Ni(CO)2*": 3.8, "Al(CH3)Cl*": 3.0, "Al(CH3)Cl2*": 0.55, "Al(CH3)*": 0.22, "CO*": 0.14, "Ni*": 0.077}, "change_in_solids": {"Ni(s)": 0.075}}, {"dose": "H2", "gases_given_off_less_taken_up": {"Al(CH3)2Cl(g)": 0.052, "H2(g)": -0.05, "CO(g)": 0.023}, "left_after_its_purge": {"Ni(CO)2*": 3.7, "Al(CH3)Cl*": 3.0, "Al(CH3)Cl2*": 0.53, "CO*": 0.32, "Al(CH3)*": 0.22, "Ni*": 0.077}, "change_in_solids": {"Ni(s)": 0.098}}], "atoms_still_piling_up_in_each_cycle": {"H": 0.015}}, "simulated_window_up_to_400_°C": {"rev-vdW-DF2": "none", "r²SCAN+rVV10": "none", "optB88-vdW": "none", "RPBE": "none", "agreement": "No functional has one.", "rev-vdW-DF2, if every adsorbate crowds every other": "none", "rev-vdW-DF2, if a metal atom can join or leave the film with one halogen, as at a kink": "none"}}